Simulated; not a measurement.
{"step": "AlH3(N(CH3)3)* → AlH3* + N(CH3)3*", "covered_by": "(EtCp)*, 5 in the cell, or 3.0 a nm²", "abbreviations": {"EtCp": "ethylcyclopentadienyl, C7H9"}, "face": "NiAl(110)", "about": "Part of a network of reactions for the thermal atomic layer deposition of NiAl on itself. The slab was cut from the crystal at rev-vdW-DF2's lattice (a = 2.881 Å), and is 6.2 Å thick, with its lowest 50% of atoms held and Al and Ni outermost. In rev-vdW-DF2 it had the lowest surface energy of 8 endings of 5 low-index faces that aren't polar, each in its smallest cell, at chemical potentials midway between those of the film's equilibria with its two neighbouring solids. In rev-vdW-DF2's tests of this slab with Cl, CO and an adatom, a finer k-mesh than the energies' moved an energy of adsorption by up to 0.02 eV (1.2%), a wider cell (where the site was the same) by 0.01 eV (1.1%), and more held layers by 0.04 eV (2.9%), where the percentages are of those energies' mean size.", "method": "Plane-wave PAW DFT in our DFT code. rev-vdW-DF2 made the structures and vibrations, from starts that learned potentials proposed, and r²SCAN+rVV10, optB88-vdW and RPBE are single points on those structures. optB88-vdW is close kin to rev-vdW-DF2, so their agreement shows little. RPBE has no dispersion, so it binds large fragments too weakly, to the slab and to each other. A star marks what is adsorbed. Energies are electronic, with no zero-point energy unless they say so. PET-MAD ran with D3 dispersion. The slab is Al56Ni56, with its lowest 56 atoms held, in a cell of 1.64 nm² by 27.5 Å, with a dipole correction. Its k-mesh is 2×2 shifted for structures and 3×3 for energies, which are extrapolated from a Gaussian smearing of 0.2 eV. Each energy had a search for lower electronic states. rev-vdW-DF2's also tested for a magnet, and the other methods have spin only where it found one. In a bond or a structure the slab's atoms are marked (s) and the layer's (l), and z is from the slab's highest atom under the layer alone. Atoms count as bonded within 1.22 times the sum of their covalent radii plus 0.1 Å, and hollows of different stacking aren't told apart. Wavenumbers are with the slab held still, so by the reduced mass the stretch of a bond to one of its atoms is too low, by up to about half where that atom is much the lighter. The layer is held still too, so the stretch of a heavy atom's bond to one of its light atoms can be several times too low. The layer's copies are spectators, and whatever the equation names is added to them. Every structure has that same count, which stay whole on the slab but are arranged anew, and its energy is taken against the layer alone, as its own search arranged it, which needn't be the lowest way. What is added can squeeze the spectators into the rest of a small cell, which can cost more than on a wide face at this coverage. Only a metal atom that is added, bare or in a complex, may bond to spectators, and not if one of its ligands is their like. Any other bond to one counts as another species, and so as another step. Whether such a layer would form, or last at a process's temperature, isn't tested here. Each reactant and product is at its lowest found, in a cell of its own with the whole layer. But AlH3(N(CH3)3)* was sought by landing the free molecule, so a lower form may lie behind a barrier. A path may pass through such a form, and the values still count from the given one.", "the_layer_alone_in_rev-vdW-DF2": {"copies_by_their_bonds": {"C to 1 Al; C to 1 Al and 1 Ni; C to 1 Ni (×3)": 1, "C to 1 Al; C to 1 Ni": 1, "C to 1 Al": 1, "C to 1 Al; C to 1 Al and 1 Ni (×2); C to 1 Ni (×2)": 1, "C to 1 Al (×2); C to 1 Ni": 1}}, "search": "The learned potential PET-MAD began 18 scans and 40 guesses with the bonds half made, tried tops in 64 further arrangements of the spectators, and refined the lowest. DFT tried 4 of its lowest paths, and a lower one may exist. Moves between sites, of the spectators too, are taken to be faster than the step.", "known_errors": ["Against 15 barriers of small molecules on Ru, Rh, Ir and NiAl, derived from measurements (three are those of functionals that match molecular beams, one of them RPBE), the mean absolute error was 0.41 eV (46% of the mean size) in rev-vdW-DF2, 0.50 (55%) in r²SCAN+rVV10, 0.35 (39%) in optB88-vdW and 0.16 (18%) in RPBE. On average rev-vdW-DF2 put the 7 from the gas 0.56 eV (77%) too low, the 5 splittings on the surface 0.29 eV (31%) too low and the 3 recombinations 0.28 eV (22%) too high. In rev-vdW-DF2, 29 differences between them of over 0.2 eV (0.87 on average) were 58% off, and 86% had the right sign. So rev-vdW-DF2 missed our pass mark (0.2 eV and 25%, with differences under 50% off and 85% right in sign). RPBE met it. Trends between faces are barely tested. No measured case had a halogen, a precursor or a large ligand, or was on Mo or a silicide.", "In all 26 whole reactions that were checked against tabulated enthalpies (of metal halides, carbonyls and RuO₄), all four methods put the way from the gaseous precursor to the film too far uphill, by a mean 1.6 to 1.9 eV a molecule (47% to 57% of the mean size). Their spread doesn't show this error, and how it's shared among the steps is unknown.", "That check is of clean faces. Among spectators only two values were checked, water's binding among O on Ru and CO's barrier to burning among O on Rh (with 0.44 of a layer, against the measured 0.5), and the mean absolute error was 0.18 eV (20% of the mean size) in rev-vdW-DF2, 0.33 (37%) in r²SCAN+rVV10, 0.18 (21%) in optB88-vdW and 0.27 (30%) in RPBE. These are too few for a pass.", "A lower arrangement may exist. A fragment that is no step's reactant has seldom had such a start.", "It found one for 1 of the 2 that had none.", "In 14 random cases with no spin in the narrower cells, VASP's r²SCAN+rVV10 gave the saddles' heights over their two ends within 0.008 eV of this program's on average (1.0% of their mean size), and 0.04 eV at worst."], "outcome": "On the lowest proposed path DFT couldn't converge this step's saddle, so the barrier is only an estimate, which may be too high or too low. The top is no stationary point: DFT relaxed it with its reacting coordinates held where PET-MAD's path was highest, and with springs on any other bond within the adsorbate that was about to part. ", "in_rev-vdW-DF2": {"apart": {"AlH3(N(CH3)3)*": "Al to 2 Al and 2 Ni; H to 1 Ni (×2)"}, "at_the_top": {"bonds_to_the_slab_Å": {"Al1–Ni(s)": [2.47, 2.56], "Al1–Al(s)": [2.82, 2.88], "H15–Ni(s)": [1.54], "H16–Ni(s)": [1.57], "H17–Al(s)": [1.88]}, "own_bonds_Å": {"C2–N6": 1.47, "N6–C7": 1.47, "N6–C11": 1.47, "Al1–H15": 1.85, "Al1–H16": 1.82, "Al1–H17": 1.72}, "bader_charge_e": 0.4, "bader_charges_e": {"Al1": 2.13, "C2": 0.31, "N6": -0.99, "C7": 0.31, "C11": 0.3}, "work_function_eV": {"the_layer_alone": 3.74, "with_it": 3.31}, "wavenumbers_cm-1": "78 85 96 138 169 187 221 242 296 328 352 363 413 437 448 462 505 768 811 865 958 994 1008 1011 1031 1080 1089 1184 1232 1237 1390 1394 1424 1429 1432 1434 1434 1452 1458 1462 1545 1693 2871 2880 2890 2984 3003 3011 3053 3062 3063", "to_the_nearest_spectators_Å": ["Al1–C(l) 2.08", "H9–H(l) 1.91", "H17–H(l) 2.03"]}}, "notes": ["Some of the clean face's values are from a cell of another width.", "The clean face's top is no saddle."], "doubts": ["The barrier to getting through the layer from the gas has no estimate here, and may be what limits this step."], "run_times": ["a search for a fragment's layers with the learned potential PET-MAD (256 atoms): 5,318 s on 16 vCPUs (AMD EPYC).", "anneals by molecular dynamics, and relaxations with a learned potential, and not DFT (192 atoms): 163 s on one shared H100.", "relaxations with a learned potential, and not DFT (192 atoms): 3 s on one shared H100.", "rev-vdW-DF2 relaxation of a slab in our DFT code, 5 runs (192 atoms): 376 to 900 s each on 16 vCPUs (AMD EPYC, Intel Xeon).", "rev-vdW-DF2 single point on a slab in our DFT code, with a search for lower electronic states, 3 runs (192 atoms): 77 to 660 s each on 16 vCPUs (AMD EPYC).", "a search for a fragment's poses with the learned potential PET-MAD (129 atoms): 1,494 s on 16 vCPUs (Intel Xeon).", "a search for a step's saddles with the learned potential PET-MAD, 2 runs (129 to 209 atoms): 1,323 to 4,652 s each on 16 vCPUs (AMD EPYC, Intel Xeon).", "a search for a fragment's poses among spectators with the learned potential PET-MAD (209 atoms): 3,310 s on 16 vCPUs (Intel Xeon).", "rev-vdW-DF2 search for a saddle and its ends in our DFT code, with the learned potential PET-MAD choosing the steps (209 atoms): 4,839 s on 16 vCPUs (Intel Xeon).", "r²SCAN+rVV10 single point on a slab in our DFT code, with a search for lower electronic states (192 atoms): 382 s on 16 vCPUs (AMD EPYC).", "optB88-vdW single point on a slab in our DFT code, with a search for lower electronic states (192 atoms): 108 s on 16 vCPUs (AMD EPYC).", "RPBE single point on a slab in our DFT code, with a search for lower electronic states (192 atoms): 93 s on 16 vCPUs (AMD EPYC).", "rev-vdW-DF2 single point on a slab in our DFT code, with a search for lower electronic states (209 atoms): 397 s on 32 vCPUs (Intel Xeon).", "r²SCAN+rVV10 single point on a slab in our DFT code, with a search for lower electronic states (209 atoms): 242 s on 32 vCPUs (Intel Xeon).", "optB88-vdW single point on a slab in our DFT code, with a search for lower electronic states (209 atoms): 73 s on 32 vCPUs (Intel Xeon).", "RPBE single point on a slab in our DFT code, with a search for lower electronic states (209 atoms): 72 s on 32 vCPUs (Intel Xeon).", "rev-vdW-DF2 force constants of an adsorbate by finite differences in our DFT code, 3 runs (209 atoms): 1,041 to 2,102 s each on 16 vCPUs (AMD EPYC, Intel Xeon)."]}